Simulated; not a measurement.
{"stack_from_the_bottom_up": "Al3Sc(111) | about 3 C atoms per nm² | Al3Sc(111)", "subject": "The electrical resistance and the adhesion of a join that holds foreign atoms, such as an etch, a precursor or the air leaves, as at the floor of a via in a chip's wiring.", "series": ["Conductors on both sides of about 3 C atoms per nm² (what changes is the conductor)", "C between two crystals of Al3Sc(111) (what changes is its amount)", "About 3 foreign atoms per nm² between two crystals of Al3Sc(111) (what changes is their element)"], "method": {"structure": "Plane-wave PAW r²SCAN in our DFT code, at 0 K, with a smooth cutoff centred on 450 eV and no spin–orbit coupling. The slab has 123 atoms and 87 Å², with vacuum beyond it and a dipole correction. Its crystals share one plane lattice, at which each bulk was relaxed along the normal. Each lead's outer planes keep that bulk's spacing, and the upper ones move as one block. The rest was relaxed with 12 k-points in the plane and 0.2 eV of Gaussian smearing, without spin.", "search": "The learned potentials PET-MAD-XS and PET-MAD proposed forms, in 1,890 relaxations and short anneals. Those varied each crystal's translation and twin, the foreign atoms' places, those of a compound's unlike atoms, and the number of each lead's atoms at its face (by whole formula units), which come from or go to its bulk. The first, independent searches ended 0.00, 0.02, 0.06 and 0.06 J/m² over PET-MAD's lowest, and others went on from their forms, so a lower one may well exist. r²SCAN relaxed 12 forms, and the lowest that kept both leads' crystals whole is given. The faces, their orientation and the repeat were chosen, and the foreign atoms were kept at the join and from forming a gas's molecules, so their loss wasn't tried.", "resistance": "Landauer transmission at zero bias between two semi-infinite perfect crystals, from plane-wave PAW DFT in our DFT code, in r²SCAN, PBEsol and LAK (the meta-GGA of Lebeda, Aschebrock and Kümmel), all on one structure. The junction's potential comes from a slab of 219 atoms, with about 15 Å or more of each crystal, k-points that span 38 Å or more, a Gaussian smearing of 0.1 eV and no search for lower electronic states. Each crystal's potential comes from a bulk run of its own. The plane waves fade out smoothly around 390 eV in r²SCAN, 390 eV in PBEsol and 570 eV in LAK. The conductance per area, G, is averaged over the electrons' energies at 300 K, with the atoms at rest, and is summed over 74 inequivalent k-points in r²SCAN, on a fixed mesh of 12×12. With G₁ and G₂ the perfect crystals' ballistic conductances, the specific resistance is 1/G − (1/G₁ + 1/G₂)/2, a formula that takes the arriving electrons' directions to be randomised. 1 fΩ m² is 10⁻¹⁵ Ω m².", "adhesion": "The work of separation is the least that was found for a cut at the join, with the foreign atoms free to take any place on either face, so a fast crack may need more. The leads' atoms only relax after each such move, though that can rebuild a face. None comes from or goes to the bulk on parting, so the faces keep any vacancies of the join. The potentials relaxed 700 partings, and r²SCAN their best 6. Those came from two independent searches, whose works differed by 0.02 J/m² (0.8%). They tried other places for the foreign atoms only in cuts that ran among them or within about a plane of the nearest, though then from any depth, and only relaxed the other cuts. Each half keeps the stack's plane lattice, and was shaken and relaxed by r²SCAN, with no other search for reconstructions. The energies are single points with 22 k-points and 0.15 eV of smearing, extrapolated to none, each with a search for lower electronic states, which tries other magnetic orders in r²SCAN only. PBEsol and RPBE use r²SCAN's structures, scaled evenly to their own mean volume of the two leads."}, "checks_and_errors": {"resistance": "This method missed its lab check. On sharp joins of 27 pairs of elemental metals, the main method differed from the resistances measured in cold, mostly sputtered multilayers by a factor of 1.8 on average, with 16 too high, and several off by over threefold. A magnet counted by a quarter of the sum of its two spins' resistances. Without the 4 pairs that mix most in those samples the mean factor was 1.6. Where two pairs' measurements differ by over 75%, it ordered them rightly 83% of the time. Through a layer of h-BN it was many orders of magnitude under the one measurement, whose transferred sheet may not have been in clean contact. We found no usable measurement for a conducting liner, a residue or a compound's join. As a second code, SIESTA with TBtrans repeated 88 of our smaller junctions in PBEsol, on the same structures and by the same formula. Of those, 53 had a liner or residue, and 81 were drawn at random. It gave no result on 2 more. It hadn't finished 2 more. Our DFT code's whole resistance differed from SIESTA's by a median 1.9%, and by at most 17%.", "adhesion": "Works of adhesion missed our lab check, on 12 similar pairs, nearly all with Cu. Clean cells at 0 K differed from the measurements, most of which were made hot, by 99% of their size on average (10 too high).", "our_tests_of_these_stacks": "In 12 stacks, longer leads with refined k-points moved the resistance by under 4%, but by 9% through graphene. In eight, denser k-points moved the work by under 1%. The structure is far less sure. Nearly tied forms have differed twofold in resistance. In ten such joins a repeat of 1.6 to 2 times the area, with nearly the same amount, changed the resistance by a median 11% and by up to 33%. It changed the work by a median 11% and by up to 43%, except that the weakest join's doubled. Those changes include any misses of the searches. In 12 drawn at random, a search of twice the effort from another seed ended over 0.01 J/m² lower twice and higher twice, by up to 0.09 J/m² (about 4% of a typical work). ", "limits": "A join with foreign atoms is in the lowest form that was found with the conductors' faces free to rearrange, and not as a process would leave it. Leads of one conductor are aligned or twinned, so their clean join has no ordinary grain boundary and little or no resistance, whereas two conductors' has its own. The repeat is too small for wide islands. Semilocal functionals can make an oxide or a halide conduct too well."}, "layers_in_r²SCAN": {"lower Al3Sc": {"crystal": "L12", "surface_cells": 3, "principal_strains_in_the_plane_percent": [0.0, 0.0], "strain_along_the_normal_percent": 0.0}, "C": {"atoms": {"C": 3}, "atoms_per_nm2": 3.5, "range_of_their_heights_A": 2.47}, "upper Al3Sc": {"crystal": "L12", "surface_cells": 3, "principal_strains_in_the_plane_percent": [0.0, 0.0], "strain_along_the_normal_percent": 0.0, "least_angle_between_its_closest_rows_and_those_of_the_crystal_below_deg": 0, "orientation": "the lower lead's"}, "the_conductor's_atoms_at_the_join_beyond_two_perfect_faces": 0}, "resistance": {"by_method": {"r²SCAN": {"specific_resistance_fOhm_m2": 1.13, "conductance_per_fOhm_m2": 0.3353, "perfect_crystal's_ballistic_conductance_per_fOhm_m2": 0.54, "percent_of_channels_reflected": 37.9, "change_in_the_resistance_on_every_other_k_point_percent": 3.9}, "PBEsol": {"specific_resistance_fOhm_m2": 1.1, "conductance_per_fOhm_m2": 0.3395, "perfect_crystal's_ballistic_conductance_per_fOhm_m2": 0.541, "percent_of_channels_reflected": 37.3, "change_in_the_resistance_on_every_other_k_point_percent": 2.3}, "LAK": {"specific_resistance_fOhm_m2": 1.14, "conductance_per_fOhm_m2": 0.334, "perfect_crystal's_ballistic_conductance_per_fOhm_m2": 0.54, "percent_of_channels_reflected": 38.1, "change_in_the_resistance_on_every_other_k_point_percent": 2.0}}, "range_across_methods_as_percent_of_their_mean": 3.9, "what_it_adds_to_a_via_of_10_by_10_nm_in_r²SCAN_ohm": 11.3}, "adhesion": {"the weakest cut": {"work_of_separation_J_m2": {"r²SCAN": 2.45, "PBEsol": 2.56, "RPBE": 2.02}, "C_atoms_on_each_half": {"lower": 2, "upper": 1}, "outer_layers_of_each_relaxed_half_ending_at_its_face": {"lower": "9 Al + 3 Sc / 2 C / 9 Al + 3 Sc", "upper": "9 Al + 3 Sc / 1 C / 9 Al + 3 Sc"}, "work_functions_of_the_parted_faces_in_r²SCAN_eV": {"lower half": 4.28, "upper half": 4.27}}}, "other_low_forms": [{"r²SCAN_energy_over_the_given_form_J_m2": 0.009, "r²SCAN_specific_resistance_fOhm_m2": 1.01}, {"upper_lead's_orientation": "turned by 180° about the normal from the given form's", "r²SCAN_energy_over_the_given_form_J_m2": 0.028, "r²SCAN_specific_resistance_fOhm_m2": 1.64}], "with_copper_for_comparison": {"Cu(111) | about 3 C atoms per nm² | Cu(111)": {"specific_resistance_fOhm_m2": {"r²SCAN": 0.305, "PBEsol": 0.303, "LAK": 0.311}, "work_of_separation_J_m2": {"r²SCAN": 2.79, "PBEsol": 2.99, "RPBE": 1.94}}}, "bonds_and_charges_in_r²SCAN": {"C": {"its_atoms": {"C": {"atoms": 3, "mean_bader_charge_e": -3.24}}, "their_neighbours": {"C-C": {"shortest_A": 3.01}, "C-Al": {"shortest_A": 2.01, "within_2.36_A": {"for_each_atom": 4.0, "mean_A": 2.03}}, "C-Sc": {"shortest_A": 2.17, "within_2.65_A": {"for_each_atom": 2.0, "mean_A": 2.18}}}, "the_leads'_atoms_within_its_range_of_heights": {"Sc": {"atoms": 3, "mean_bader_charge_e": 1.37}, "Al": {"atoms": 9, "mean_bader_charge_e": 0.06}}, "the_leads'_atoms_that_it_touches_beyond_that_range": {"Al": {"atoms": 6, "mean_bader_charge_e": 0.4}, "Sc": {"atoms": 3, "mean_bader_charge_e": 1.38}}}, "the leads' deeper relaxed planes": {"lower Al3Sc": {"Al": {"atoms": 18, "mean_bader_charge_e": -0.43}, "Sc": {"atoms": 6, "mean_bader_charge_e": 1.27}}, "upper Al3Sc": {"Sc": {"atoms": 5, "mean_bader_charge_e": 1.28}, "Al": {"atoms": 16, "mean_bader_charge_e": -0.44}}}, "net_bader_charge_e_per_nm2": {"C": -11.2}}, "notes": ["From the bottom up, the repeat's layers of atoms around the C are 9 Al + 3 Sc / 9 Al + 3 Sc / 2 C / 9 Al + 3 Sc / 1 C / 9 Al + 3 Sc / 9 Al + 3 Sc, with 2.4, 1.2, 1.2, 1.2, 1.2 and 2.4 Å between their mean heights. The plane there that the fewest bonds between the leads' atoms cross has 96% as many as in the lower crystal, counting a bond as fading from 2.98 to 3.32 Å."], "structure": {"about": "The relaxed slab. Its first 24 atoms and its next 24 are perfect crystal, which the lower and the upper lead continue.", "cell_A": [[10.0101, 0.0, 0.0], [-5.005, 8.669, 0.0], [0.0, 0.0, 35.0]], "atoms_A": [["Al", -1.668, 5.779, 8.859], ["Al", 3.337, 2.89, 8.859], ["Al", 8.342, 0.0, 8.859], ["Al", 0.834, 1.445, 8.859], ["Al", 0.834, 7.224, 8.859], ["Al", 5.839, 4.334, 8.859], ["Al", 0.834, 4.334, 8.859], ["Al", 5.839, 1.445, 8.859], ["Al", -4.171, 7.224, 8.859], ["Sc", -1.668, 2.89, 8.859], ["Sc", 3.337, 0.0, 8.859], ["Sc", 3.337, 5.779, 8.859], ["Al", 1.668, 0.0, 6.5], ["Al", 1.668, 5.779, 6.5], ["Al", 6.673, 2.89, 6.5], ["Al", -0.834, 4.334, 6.5], ["Al", 4.171, 1.445, 6.5], ["Al", 4.171, 7.224, 6.5], ["Al", -0.834, 7.224, 6.5], ["Al", 4.171, 4.334, 6.5], ["Al", -0.834, 1.445, 6.5], ["Sc", -3.337, 5.779, 6.5], ["Sc", 1.668, 2.89, 6.5], ["Sc", 6.673, 0.0, 6.5], ["Sc", 4.915, 2.969, 25.555], ["Sc", 9.92, 0.079, 25.555], ["Sc", -0.09, 5.859, 25.555], ["Al", 7.418, 4.414, 25.555], ["Al", 2.412, 1.524, 25.555], ["Al", 2.412, 7.304, 25.555], ["Al", 7.418, 1.524, 25.555], ["Al", -2.593, 7.304, 25.555], ["Al", 2.412, 4.414, 25.555], ["Al", 4.915, 5.859, 25.555], ["Al", -0.09, 2.969, 25.555], ["Al", 4.915, 0.079, 25.555], ["Sc", 6.583, 0.079, 27.915], ["Sc", 6.583, 5.859, 27.915], ["Sc", 1.578, 2.969, 27.915], ["Al", 9.086, 1.524, 27.915], ["Al", -0.924, 7.304, 27.915], ["Al", 4.081, 4.414, 27.915], ["Al", 4.081, 7.304, 27.915], ["Al", -0.924, 4.414, 27.915], ["Al", 4.081, 1.524, 27.915], ["Al", 6.583, 2.969, 27.915], ["Al", 1.578, 0.079, 27.915], ["Al", 1.578, 5.859, 27.915], ["Al", -1.635, 5.784, 15.943], ["Al", 3.269, 2.917, 15.939], ["Al", 3.297, 8.628, 15.981], ["Al", 0.833, 1.408, 15.986], ["Al", 0.841, 7.21, 16.009], ["Al", 5.82, 4.331, 15.964], ["Al", 0.829, 4.36, 16.006], ["Al", 5.846, 1.475, 15.966], ["Al", 5.828, 7.193, 16.018], ["Sc", -1.595, 2.86, 15.933], ["Sc", 3.402, 0.033, 15.957], ["Sc", 3.326, 5.772, 16.038], ["Al", 1.678, -0.004, 13.569], ["Al", 1.67, 5.782, 13.617], ["Al", 6.69, 2.888, 13.561], ["Al", -0.815, 4.335, 13.589], ["Al", 4.175, 1.484, 13.58], ["Al", 4.175, 7.226, 13.626], ["Al", -0.813, 7.233, 13.594], ["Al", 4.163, 4.334, 13.615], ["Al", 9.189, 1.398, 13.578], ["Sc", -3.319, 5.781, 13.631], ["Sc", 1.652, 2.884, 13.617], ["Sc", 6.673, 0.006, 13.624], ["Al", 0.001, 2.883, 11.226], ["Al", 5.007, 0.007, 11.228], ["Al", 5.003, 5.779, 11.238], ["Al", -2.497, 7.225, 11.231], ["Al", 2.501, 4.343, 11.232], ["Al", 7.509, 1.442, 11.227], ["Al", 2.504, 1.444, 11.227], ["Al", 2.503, 7.216, 11.236], ["Al", -2.497, 4.336, 11.23], ["Sc", -5.007, 8.657, 11.241], ["Sc", 0.0, 5.781, 11.243], ["Sc", 5.001, 2.899, 11.24], ["Sc", 4.788, 2.835, 18.37], ["Sc", 9.84, 0.028, 18.447], ["Sc", -0.127, 5.793, 18.378], ["Al", 7.358, 4.358, 18.406], ["Al", 2.37, 1.418, 18.387], ["Al", 2.376, 7.215, 18.411], ["Al", 7.404, 1.485, 18.36], ["Al", -2.564, 7.263, 18.398], ["Al", 2.347, 4.374, 18.376], ["Al", 4.875, 5.79, 18.465], ["Al", -0.081, 2.941, 18.428], ["Al", -0.064, 8.64, 18.41], ["Sc", 6.579, 0.089, 20.765], ["Sc", -3.413, 5.931, 20.873], ["Sc", 1.587, 2.94, 20.763], ["Al", 9.06, 1.567, 20.783], ["Al", -0.9, 7.305, 20.793], ["Al", 4.064, 4.38, 20.805], ["Al", 4.037, 7.331, 20.832], ["Al", -0.896, 4.408, 20.8], ["Al", 4.048, 1.441, 20.822], ["Al", 6.551, 2.972, 20.82], ["Al", 1.56, 0.095, 20.836], ["Al", 1.578, 5.844, 20.762], ["Sc", 3.254, 5.859, 23.149], ["Sc", 8.248, 2.987, 23.151], ["Sc", 3.238, 0.052, 23.165], ["Al", 5.731, 7.329, 23.216], ["Al", 0.762, 4.415, 23.168], ["Al", 5.725, 1.534, 23.173], ["Al", 5.74, 4.413, 23.225], ["Al", 0.739, 1.529, 23.18], ["Al", 0.746, 7.295, 23.175], ["Al", 8.234, 0.1, 23.174], ["Al", -1.731, 5.86, 23.207], ["Al", 3.263, 2.949, 23.176], ["C", 6.619, 2.923, 17.162], ["C", 5.717, 4.375, 19.634], ["C", -3.403, 8.638, 17.184]]}, "run_times": ["r²SCAN relaxation of a bulk crystal, in our DFT code (4 atoms): 8 s on 16 vCPUs (AMD EPYC).", "r²SCAN relaxation of the bulk crystals on their common plane lattice, in our DFT code (4 atoms): 22 s on 16 vCPUs (AMD EPYC).", "search for the stack's forms with the learned potentials PET-MAD-XS and PET-MAD, 7 runs (123 atoms): 1,288 to 2,504 s each on 16 vCPUs (AMD EPYC, Intel Xeon).", "r²SCAN relaxation of the stack, in our DFT code, 12 runs (123 atoms): 134 to 452 s each on 16 vCPUs (AMD EPYC, Intel Xeon).", "r²SCAN single point, in our DFT code, 3 runs (123 atoms): 36 to 37 s each on one H100.", "search for the weakest cut with the learned potentials PET-MAD-XS and PET-MAD, 2 runs (123 atoms): 249 to 255 s each on 16 vCPUs (Intel Xeon).", "r²SCAN relaxation of one of the parted halves, in our DFT code, 12 runs (48 to 75 atoms): 33 to 110 s each on 16 vCPUs (AMD EPYC, Intel Xeon).", "r²SCAN single point, in our DFT code, 2 runs (49 to 74 atoms): 630 to 1,006 s each on 16 vCPUs (Intel Xeon).", "PBEsol relaxation of a bulk crystal, in our DFT code (4 atoms): 8 s on 16 vCPUs (AMD EPYC).", "PBEsol single point, in our DFT code, 2 runs (49 to 74 atoms): 253 to 276 s each on 16 vCPUs (AMD EPYC, Intel Xeon).", "RPBE relaxation of a bulk crystal, in our DFT code (4 atoms): 12 s on 16 vCPUs (AMD EPYC).", "RPBE single point, in our DFT code, 2 runs (49 to 74 atoms): 147 to 280 s each on 16 vCPUs (AMD EPYC).", "PBEsol single point, in our DFT code (123 atoms): 22 s on one H100.", "RPBE single point, in our DFT code (123 atoms): 25 s on one H100.", "r²SCAN transmission in our DFT code, 3 runs (219 atoms): 61 to 68 s each on one H100.", "PBEsol transmission in our DFT code (219 atoms): 66 s on one H100.", "LAK transmission in our DFT code (219 atoms): 115 s on one H100."]}